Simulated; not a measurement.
{"formula": "Er(OH)3", "space_group": "P6_3/m", "property": "lattice thermal conductivity", "of": {"temperature_K": 600}, "method": {"name": "the phonons' Boltzmann equation with three-phonon, four-phonon and isotope scattering, and wave-like tunnelling between branches, on forces from r²SCAN", "program": "Our DFT code, phono3py 4.13 and FourPhonon 1.3, with our own scripts for the force constants", "known_error": "In our tests near 300 K, some in PBEsol, crystals that were too anharmonic for this method or had imaginary modes came out at 0.3 to 4 times the measured value."}, "notes": ["Wavevectors q are in the reciprocal axes of the conventional cell.", "Our tests of these vibrations against measurement had no crystal with a partly filled 4f shell in the core.", "The remaining notes are on the crystal's structure and ground state.", "Er is calculated as trivalent, with its 4f electrons held in the core, so their moment and levels are left out. Its PAW file is pslibrary's, regenerated with an added f projector that was set by agreement with VASP.", "The gap in r²SCAN is usually too narrow, but the 4f levels that are left out, above all Pr's and Tb's, can really lie inside a wide gap, and make the real one narrower still."], "caution": "Some of these results are doubtful; see the notes after them.", "values": {"conductivity_W_per_m_K": null}, "structure": {"cell": {"a": 6.216, "c": 3.474}, "sites": [["Er", "2c", "1/3", "2/3", 0.25], ["O", "6h", 0.3968, 0.0848, 0.25], ["H", "6h", 0.277, 0.1397, 0.25]], "relaxed_in": "r²SCAN", "starting_structure": "a measured one from the Crystallography Open Database"}, "ground_state": {"method": "r²SCAN", "program": "our DFT code", "energy_above_hull_meV_per_atom": 0, "magnetic_order_without_4f_moments": "none"}, "notes_on_the_results": {"notes": ["The conductivity isn't settled, since at 600 K the calculated widths of its phonons are on average 94.9% of their frequencies, counting none as over 100%, and we trust this perturbation theory only up to 8%. Without four-phonon scattering, whose calculated rates are unsure once they are so high, the mean width would be 11.1%. The fitted force constants give no imaginary phonon.", "The solution itself came to 1.60 W/(m K), as a mean over directions. That and the figures below may be far off, and count as no values. In our tests, crystals that were too anharmonic mostly came out at 0.4 to 0.9 times their measured conductivities, but CuI at 4 times. The force constants were fitted to the forces in 86 randomly displaced supercells, with Born charges found by perturbation theory in our DFT code with r²SCAN.", "By direction, the solution came to 2.22 W/(m K) in the plane of a and b, and 0.37 along c.", "The heat capacity is 3.89 MJ/(m³ K). In displacements as large as classical thermal motion's, the cubic forces are 25% of the harmonic ones. The strongest bonds set that figure, which says little of a loosely held atom. Over all the modes, most of which carry little heat, the phonons' widths are on average 94.9% of their frequencies, and would be 11.1% without four-phonon scattering. Four-phonon collisions make 75% of the scattering of those that carry the heat.", "Half of the heat is carried by phonons below 53 cm⁻¹, and nine tenths below 172, in a spectrum that reaches 3799 and whose widest gap runs from 850 to 3783. Half is carried by free paths of over 2.4 nm, in modes that hold 0.22% of the heat capacity. Half is carried by phonons that are faster than 2.4 km/s, and half by those that live longer than 0.95 ps. These medians follow whichever modes still carry the heat, so more scattering can raise them. Those figures are of the mean over directions. In the worst one, half of the heat is carried by modes that hold 1.2% of the heat capacity, and the carriers' velocities have a median component that way of 2.2 km/s, and their lifetimes a median of 0.05 ps. In the best, those are 0.08%, 2.1 km/s and 1.4 ps.", "By frequency, in steps of 50 cm⁻¹ from zero, the shares of the heat are 46, 31, 10, 4, 1, 2 and 2%, with 4% above 350. By branch, counted from the lowest at each wavevector, the first 6 carry 27, 9, 42, 3, 6 and 4%, and the other 36 together 9%.", "These are the 8 modes with the largest shares of the heat on this mesh of 539 wavevectors, each with its number of equivalent wavevectors, its frequency, speed and lifetime, and their joint share: branch 3 at q = (1/7, 0, 0), ×6, 38 cm⁻¹, 4.1 km/s, 2.0 ps, 20.4%; branch 1 at q = (1/7, 0, 0), ×6, 21 cm⁻¹, 2.2 km/s, 2.8 ps, 8.5%; branch 3 at q = (1/7, 1/7, 0), ×6, 62 cm⁻¹, 3.1 km/s, 1.4 ps, 6.3%; branch 1 at q = (1/7, 1/7, 0), ×6, 37 cm⁻¹, 2.4 km/s, 1.9 ps, 5.5%; branch 3 at q = (2/7, 0, 0), ×6, 71 cm⁻¹, 3.0 km/s, 1.00 ps, 4.0%; branch 3 at q = (0, 0, 1/11), ×2, 49 cm⁻¹, 5.5 km/s, 0.49 ps, 3.2%; branch 1 at q = (2/7, 0, 0), ×6, 38 cm⁻¹, 1.7 km/s, 2.3 ps, 2.8%; branch 3 at q = (1/7, 0, 1/11), ×12, 59 cm⁻¹, 4.6 km/s, 0.12 ps, 2.6%. The modes nearest Γ also stand for the longer waves that the mesh misses, so their shares, and those of the lowest frequencies, depend on the mesh. The four-phonon rates are sampled at random, so the lifetime and share of a mode that is scattered mostly that way can be far off.", "It would be 80% higher without four-phonon scattering, the same with one isotope of each element, and the same by relaxation times, which treat every collision as resisting the flow. Tunnelling between modes gives 93% of it, or 1.5 W/(m K), which is left out of the shares of the heat above. In grains of 100 nm, whose walls scatter every phonon, it is 1.60 W/(m K), or 100% as much. Of the heat in those grains, tunnelling aside, half is carried below 55 cm⁻¹ and nine tenths below 178, and the lowest three branches carry 76%. With the bulk crystal's tunnelling, the conductivity within such a grain is 2.21 W/(m K) along a, 2.21 along b and 0.37 along c. Tunnelling isn't calculated again for the mean values without four-phonon scattering, with one isotope of each element and in grains, but is held at 1.5 W/(m K).", "By the fitted force constants, the lowest optical mode at Γ is 115 cm⁻¹, moving the atoms mostly along c, with 98% of its kinetic energy on Er; and the lowest mode of the waves that double the cell, at M, is 50 cm⁻¹, moving the atoms mostly perpendicular to c, with 79% of its kinetic energy on Er and 20% on O.", "At 600 K its phonons are strongly damped. Heat then also shifts their frequencies, which is left out, and can change the value by a third or more. The widths and the four-phonon share may be too high, and the conductivity too low, since the crystal has stiff bonds, with phonons up to 3799 cm⁻¹, and where such bonds swing, as in a molecular ion, this method can overstate four-phonon scattering. The 4f levels of Er, which scatter phonons and hold heat in a real crystal, are left out. Hydrogen's zero-point motion is large, and its effect on the force constants is left out. In our test, r²SCAN gave LiH 1.5 times its measured conductivity, and NaH 3 times a pressed pellet's.", "A separate calculation of its harmonic spectrum, by frozen waves, found no imaginary mode at its own wavevectors.", "The remaining notes are on the crystal's structure and ground state.", "Learned potentials relaxed some other structures of this formula and put them higher, and DFT didn't calculate them, so one may still be lower."]}, "run_times": {"this_property": ["Drawing of randomly displaced supercells: 3 s on 4 vCPUs (AMD EPYC).", "Our DFT code, r²SCAN single point, 52 runs: from 8 s (56 atoms, 4 k-points) to 18 s (42 atoms, 18 k-points) on 4 vCPUs (AMD EPYC), summing to 12 min.", "Our DFT code, r²SCAN single point, 38 runs (70 atoms): from 7 s to 12 s (both of those: 2×2×2 k-mesh) on 16 vCPUs (AMD EPYC), summing to 5.9 min.", "Our DFT code, r²SCAN DFPT permittivity and Born charges with their ground state (14 atoms, 112 k-points): 39 s on 16 vCPUs (AMD EPYC).", "phono3py and FourPhonon, phonon Boltzmann transport with three-phonon scattering and randomly sampled four-phonon processes, after a fit of force constants to given forces (14 atoms, 539 three-phonon q-points): 2.4 min on 16 vCPUs (Intel Xeon).", "Together these used 3.2 vCPU-hours."]}}